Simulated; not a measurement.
{"formula": "Sc4Zn", "space_group": "I4/mmm", "property": "magnetic ground state among collinear orders", "method": {"name": "r²SCAN", "program": "dft", "known_error": "On metals with no moment on V to Ni or in an f shell in our tests, it told rightly whether a magnet has a net moment or is an antiferromagnet in 4 of 7, gave moments to 7 of 18 that have no magnetic order, and made weak magnets' moments several times too large. Its competing phases and elements may have used any of our builds. Put on one zero, their energies agreed within 0.13 meV per atom in nine of ten, but about one magnetic run in fifty ended in another state."}, "notes": ["The moments are spins alone, and a site's is that within a sphere whose radius is about 0.4 of its atom's shortest bond.", "A label such as Sc1 counts that element's sites, in the structure's order.", "The polarisation is averaged over about 0.1 eV.", "r²SCAN can give a metal moments that are too large, or that the real one lacks, and can choose the wrong order."], "caution": "Some of these results are doubtful; see the notes after them.", "values": {"magnetic_order": "ferromagnetic", "kind_of_order_is_decided_in_this_method": false, "net_moment_μB_per_formula_unit": 2.74, "magnetisation_T": 0.28, "site_moments_μB": {"Sc1": 0.61, "Sc2": 0.26}, "spin_polarisation_at_fermi_level_percent": 13, "list_of_orders": [{"order": "spins opposed in none of the Sc1–Sc2 pairs at 3.28 Å, none of the Sc1–Sc1 pairs at 3.31 Å and all of the Sc2–Sc2 pairs at 3.41 Å", "energy_meV_per_magnetic_atom": -3.1}, {"order": "parallel spins", "energy_meV_per_magnetic_atom": 0}, {"order": "spins opposed in 1/4 of the Sc1–Sc2 pairs at 3.28 Å, 1/4 of the Sc1–Sc1 pairs at 3.31 Å and half of the Sc2–Sc2 pairs at 3.41 Å", "energy_meV_per_magnetic_atom": 3.3}]}, "structure": {"cell": {"a": 3.308, "c": 20.713}, "sites": [["Sc", "4e", 0, 0, 0.193], ["Sc", "4e", 0, 0, 0.4177], ["Zn", "2a", 0, 0, 0]], "relaxed_in": "r²SCAN", "starting_structure": "a calculated one from the Alexandria database"}, "ground_state": {"method": "r²SCAN", "program": "dft", "energy_above_hull_meV_per_atom": 56}, "notes_on_the_results": {"notes": ["By their coarse meshes of k-points, the list's energies can be several meV off.", "The magnetic order is undecided, since the lowest states are too close to rank with confidence. One of them has opposed spins and no net moment, and the values are for another.", "No state is clearly lower than this one, of those found from 20 collinear starts. The list's distances and energies, per magnetic atom, are from rougher runs with fewer k-points, on the structure relaxed from parallel spins. With the full k-points, and relaxed only where that promised a gain, the best other state lies 0.5 meV per magnetic atom lower. That is so slight that parallel spins are shown by convention. The list leaves out further states, from +5.5 up. The atoms that count as magnetic here are half of the Sc."]}}